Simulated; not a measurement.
{"formula": "NH4Sb(PO4)F·H2O", "space_group": "P-1", "property": "spin–orbit splittings at the band edges", "method": {"name": "r²SCAN with spin–orbit coupling", "program": "dft", "known_error": "In our tests on 11 semiconductors with no atom heavier than tellurium, r²SCAN's split-off energies were typically 5% under the measured ones (in Carrier and Wei, arXiv:cond-mat/0403409), while its gaps are usually too narrow, and its spin splittings have had only one test against measurement (Sakano et al., arXiv:1205.3005)."}, "notes": ["The bands, and so the gap, were made self-consistent with spin–orbit coupling, with no atom moved.", "The crystal has an inversion, which with time reversal keeps every level twofold, so no band's spins are split.", "Coordinates of k are in the reciprocal axes of the conventional cell.", "The remaining notes are on the crystal's structure and ground state.", "The gap in r²SCAN+rVV10 is typically 20 to 30% too narrow, by our tests."], "caution": "The crystal's structure or ground state is in some doubt; see the notes after the results.", "structure": {"cell": {"a": 6.506, "b": 6.502, "c": 8.503, "alpha": 117.1, "beta": 107.19, "gamma": 90.2}, "sites": [["N", "2i", 0.2532, 0.314, 0.4987], ["H", "2i", 0.1311, 0.1738, 0.4081], ["H", "2i", 0.2445, 0.3794, 0.6324], ["H", "2i", 0.2383, 0.4431, 0.4589], ["H", "2i", 0.2264, 0.7263, 0.3305], ["H", "2i", 0.2587, 0.8441, 0.5428], ["H", "2i", 0.4057, 0.266, 0.5022], ["Sb", "2i", 0.2339, 0.2133, 0.9464], ["P", "2i", 0.2514, 0.7512, 0.0007], ["O", "2i", 0.1376, 0.8535, 0.8721], ["O", "2i", 0.1195, 0.7634, 0.1279], ["O", "2i", 0.2663, 0.4942, 0.8739], ["O", "2i", 0.2976, 0.715, 0.4448], ["O", "2i", 0.4812, 0.8918, 0.1285], ["F", "2i", 0.1201, 0.0536, 0.6715]], "relaxed_in": "r²SCAN+rVV10", "starting_structure": "a calculated one from the Open Quantum Materials Database"}, "values": {"r²SCAN_gap_without_the_coupling_eV": 4.64, "r²SCAN_gap_with_the_coupling_eV": 4.62, "valence_top_at": "near k = (0.5, 0.5, −0.42)", "conduction_bottom_at": "zone-boundary point k = (0, 0, 0.5)", "valence_spin_splitting_meV": 0, "valence_spin_splitting_coefficient_α_eV_Å": 0, "conduction_spin_splitting_meV": 0, "conduction_spin_splitting_coefficient_α_eV_Å": 0}, "ground_state": {"method": "r²SCAN+rVV10", "program": "dft", "energy_above_hull_meV_per_atom": 0, "magnetic_order": "none"}, "notes_on_the_results": {"notes": ["Without the coupling, neither edge is a threefold level that lies clear of the other bands, so no split-off energy is given.", "The remaining notes are on the crystal's structure and ground state.", "The crystal's relaxation moved far from the starting structure."]}, "run_times": {"this_property": ["r²SCAN single point, 2 runs (30 atoms): 8 s (36 k-points) and 9 s (140 k-points) on 16 vCPUs (Intel Xeon).", "r²SCAN single point with band energies, 3 runs (30 atoms, 36 k-points): from 12 s (bands at 30 k-points) to 15 s (bands at 151 k-points) on 16 vCPUs (Intel Xeon), summing to 40 s.", "r²SCAN+SOC single point with band energies (30 atoms, 36 k-points, with a search for the band edges over many further k-points): 27 s on 16 vCPUs (Intel Xeon).", "Together these used 22 vCPU-minutes."]}}